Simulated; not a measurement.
{"formula": "Zr5Pd", "space_group": "Cmmm", "property": "orbital make-up of the electronic states", "method": {"name": "r²SCAN, with Löwdin's projections of the states", "program": "our DFT code", "known_error": "In our tests on 61 crystals, our DFT code and VASP agreed within 0.05 eV on a centre and 1 point on a share nine times in ten, but another choice of orbitals often changes a share by 10 to 60% of itself, and typically moves a centre by 0.1 eV, or by 0.3 for an early metal's d and 0.7 for a metal's p."}, "notes": ["Our DFT code projects the states on free atoms' orbitals, made orthogonal by Löwdin's method, and our own script averages over energy, so counts and shares are approximate.", "A shell's centre is the mean energy of the middle 80% of its filled states, over all its element's atoms, and its marks are the means around their 10% and 90% points. Its count includes its share of the bonds, so a formally empty shell has one too.", "Energies are from the Fermi level, and states are counted down to −12 eV, or −17 for Zr 4d. A shell may have gaps between its marks, so its centre is a mean and needn't be a level. Weight in a distant band can pull a mark far out, and the centre too.", "Densities of states are of both spins, and are converged to about 5%, except beside narrow peaks and in dips. Those at the Fermi level are averaged over about 0.1 eV, so beside a steep edge they take in its tail.", "The rest of the states lies in shells that aren't named, such as most elements' outer s, or in no orbital, as between the atoms. Most metals' empty p shells aren't projected on, so their neighbours' counts and shares take in part of that weight."], "caution": "The crystal's structure or ground state is in some doubt; see the notes after the results.", "structure": {"cell": {"a": 4.906, "b": 15.094, "c": 3.469}, "sites": [["Zr", "2a", 0, 0, 0], ["Zr", "4i", 0, 0.3501, 0], ["Zr", "4j", 0, 0.177, 0.5], ["Pd", "2c", 0.5, 0, 0.5]], "relaxed_in": "r²SCAN", "starting_structure": "a calculated one from the Alexandria database"}, "values": {"filled_shells": {"Zr 4d": {"electrons_per_atom": 3.1, "centre_eV": -1.48, "lower_mark_eV": -3.5, "upper_mark_eV": -0.3}, "Pd 4d": {"electrons_per_atom": 9.2, "centre_eV": -3.87, "lower_mark_eV": -4.3, "upper_mark_eV": -2.6}}, "states_at_the_fermi_level_per_eV_per_atom": 1.09, "mean_states_per_eV_per_atom_in_ranges_from_the_fermi_level": {"−1.5 to 0 eV": 1.06, "−0.3 to 0 eV": 1.16, "0 to 0.3 eV": 1.17, "0 to 1.5 eV": 1.15}, "shares_at_the_fermi_level_percent": {"Zr 4d": 84, "Pd 4d": 4, "the rest": 12}, "states_at_the_fermi_level_per_eV_per_atom_of_its_element": {"Zr 4d": 1.1, "Pd 4d": 0.26}}, "ground_state": {"method": "r²SCAN", "program": "our DFT code", "energy_above_hull_meV_per_atom": 84, "magnetic_order": "none"}, "notes_on_the_results": {"notes": ["Within 1.5 eV of the Fermi level the density of states, per eV and atom and averaged over about 0.1 eV, is highest (1.71) at +0.45 eV. It stays above half of that from −1.83 to +1.28 eV, which reaches beyond those 1.5 eV. Within 1.5 eV of the Fermi level it is lowest (0.70) at +1.45 eV.", "The remaining notes are on the crystal's structure and ground state.", "Another structure of this formula, one from Alexandria in space group P4/mmm, lies 45 meV per atom below the crystal."]}, "run_times": {"this_property": ["Our DFT code, r²SCAN single point with density of states (6 atoms, 640 k-points, 3,724-point k-mesh for the density of states): 14 s on 16 vCPUs (AMD EPYC)."]}}